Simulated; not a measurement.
{"formula": "Zr5FeRu4", "space_group": "P4/mmm", "property": "Mössbauer parameters", "of": {"nucleus": "99Ru"}, "method": {"name": "r²SCAN", "program": "dft", "known_error": "In our tests its isomer shifts missed 11 measured ones by 0.06 mm/s on average, of a range of 1.9."}, "notes": ["The parameters are for atoms at rest. Velocities are for the γ ray of 89.4 keV. The coupling is eQVzz, for the excited level's tabulated quadrupole moment Q of +231 mb (Stone, IAEA, INDC(NDS)-0833, 2021). A site's number counts its element's sites in the structure's order.", "The hyperfine field rests on the calculated magnetic order, leaves out its orbital and dipolar parts, which can be as large, and isn't given as a value. In our tests on two oxides, with parallel spins, it was 0.9 and 2.9 times the measured one.", "The isomer shift is against Ru metal, from the density at the nucleus by a straight line that is fitted to the measured shifts of 11 sites. Four of those are complex ions, which we calculated in salts of our own choice. We haven't compared this nucleus's calculated couplings with measured ones.", "The gradients are those of the magnetic state, whose order, uneven filling of the orbitals or slight distortion can give a site a gradient or an asymmetry that the structure's symmetry forbids.", "The remaining notes are on the crystal's structure and ground state.", "r²SCAN puts the magnetic metals Cr, Fe and Co too low in energy beside many of their compounds, so one that has been made can seem unstable, most of all where that element is among its competing phases.", "r²SCAN can give a metal moments that are too large, or that the real one lacks, and can choose the wrong order."], "caution": "Some of these results are doubtful; see the notes after them.", "values": {"sites": {"Ru1": {"isomer_shift_mm_per_s": -0.04, "quadrupole_coupling_mm_per_s": 0.03, "contact_hyperfine_field_T": null}, "Ru2": {"isomer_shift_mm_per_s": -0.03, "quadrupole_coupling_mm_per_s": 0.02, "contact_hyperfine_field_T": null}}, "mean_isomer_shift_mm_per_s": -0.04}, "structure": {"cell": {"a": 3.249, "c": 16.21}, "sites": [["Zr", "1a", 0, 0, 0], ["Zr", "2g", 0, 0, 0.2021], ["Zr", "2g", 0, 0, 0.4037], ["Fe", "1d", 0.5, 0.5, 0.5], ["Ru", "2h", 0.5, 0.5, 0.1007], ["Ru", "2h", 0.5, 0.5, 0.3014]], "relaxed_in": "r²SCAN", "starting_structure": "a calculated one from the Alexandria database"}, "ground_state": {"method": "r²SCAN", "program": "dft", "energy_above_hull_meV_per_atom": 22, "magnetic_order": "antiferromagnetic"}, "notes_on_the_results": {"notes": ["At Ru1, a coarser mesh of k-points changes the quadrupole coupling by 0.01 mm/s.", "So its gradient, in 10²¹ V/m², isn't given as a value: Vzz = +0.39 along c and η = 0.", "At Ru1 the calculation gives a contact hyperfine field of size 0.9 T.", "At Ru2, a coarser mesh of k-points changes the quadrupole coupling by 0.02 mm/s.", "So its gradient, in 10²¹ V/m², isn't given as a value: Vzz = +0.200 along c and η = 0.", "At Ru2 the calculation gives a contact hyperfine field of size 4.2 T.", "By Löwdin's projections, Ru1's d orbitals hold 7.43 electrons, and dxy + dx²−y² − (dxz + dyz)/2 − dz² is 0.00, with z along the axis of Vzz; Ru2's d orbitals hold 7.44 electrons, and dxy + dx²−y² − (dxz + dyz)/2 − dz² is 0.00, with z along the axis of Vzz. These counts move charge from anions to cations, so they compare only between sites with like neighbours, and to about 0.03 electron. A positive imbalance makes Vzz more positive, but uneven p orbitals, which aren't counted, often outweigh it."]}, "run_times": {"this_property": ["r²SCAN single point with electric field gradients, 2 runs (20 atoms, spin-polarised): 90 s (242 k-points) and 2.4 min (578 k-points) on 16 vCPUs (AMD EPYC).", "r²SCAN single point (20 atoms, 242 k-points, spin-polarised): 79 s on 16 vCPUs (AMD EPYC).", "Together these used 83 vCPU-minutes."]}}